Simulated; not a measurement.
{"formula": "PdTiO4", "space_group": "I4_1md", "property": "point defect", "of": {"defect": "Nb on Ti's site"}, "method": {"name": "DD-RSH-CAM supercell at one k-point, with the atoms held where r²SCAN left them after a search in PBEsol, and corrected for its size", "program": "VASP 6.6.1, with our DFT code for the band gap and the permittivities, and pydefect 0.10.1 for the correction", "known_error": "Seventeen donors' levels were 0.19 eV from measured ones on average, but the six deeper than 0.1 eV were 0.4 off and the worst 1.7."}, "notes": ["Charges from +1 to −1 were calculated, in a supercell of 96 atoms whose images lie 11.0 Å apart. There, at one mean-value k-point, away from Γ, VASP relaxed ten defect structures with PBEsol, and then, with r²SCAN, the best at each charge that the defect held. A relaxation stops, often at its first step in the second functional, once it is predicted to gain under 4 meV more in the first or 8 meV in the second, and that gain is counted. One that runs out of steps may have up to 50 meV left. The size correction (after Kumagai and Oba) uses a static permittivity of 30 to 51 by axis.", "Only the nearest neighbours are listed, so longer bonds may be left out."], "caution": "Some of these results are doubtful; see the notes after them.", "values": {"host_band_gap_eV": 2.58, "stable_charges": [1, 0], "transition_levels": [{"charges": "+1/0", "above_valence_band_eV": null, "below_conduction_band_eV": null}]}, "structure": {"cell": {"a": 6.477, "c": 6.044}, "sites": [["Pd", "4a", 0, 0, 0], ["Ti", "4a", 0, 0, 0.4919], ["O", "8b", 0, 0.305, 0.5038], ["O", "8b", 0, 0.306, 0.99]], "relaxed_in": "r²SCAN", "starting_structure": "a calculated one from the Alexandria database"}, "ground_state": {"method": "r²SCAN", "program": "our DFT code", "energy_above_hull_meV_per_atom": 27, "magnetic_order": "none"}, "notes_on_the_results": {"notes": ["VASP then ran DD-RSH-CAM on two of the defect's structures and on the perfect cell, with the atoms held. Those are the states that were stable in r²SCAN or might become so, with any other spin that lay lowest in PBEsol but that neither of the two could hold, and the hybrid hasn't tested any other charge. The valence-band top is the perfect cell's highest level, moved by r²SCAN's step from its k-point to the true top, and the gap of 2.6 eV is DD-RSH-CAM's by our DFT code. DD-RSH-CAM's share of exact exchange falls from 100% at short range to 10% at long range, which is the inverse of the crystal's electronic permittivity, and is half way between at 0.3 Å. Where a band edge is made of d levels whose shell isn't full, DD-RSH-CAM's gap can be far too wide: by 1 to 3 eV in the monoxides from MnO to NiO (Liu et al., 2020, J. Phys.: Condens. Matter 32, 015502). In our tests it is 0.7 eV too wide in TiO₂, whose shell is empty, and in LiCoO₂, whose cobalt has no moment, it is 6.5 eV where HSE06 gives 4.2.", "A carrier is widely spread in the hybrid. In so small a cell its exchange with itself and the size correction then make its level too deep, so that isn't settled.", "As the Fermi level rises through the gap, the defect's charge goes from +1 to 0. (+1/0) isn't settled, and came out 2.22 eV above the valence-band top and 0.36 eV below the conduction-band bottom. No negative state was found to be stable in the gap.", "Counting from the valence-band top, the study from r²SCAN's energies, in HSE06's gap of 2.2 eV, has (+1/0) not settled.", "At a charge of +1, it has 6 O at 1.98 to 2.00 Å, where Ti had 6 O at 1.91 to 1.98 Å. At a charge of 0, with one unpaired electron, it has 6 O at 1.97 to 2.00 Å, where Ti had 6 O at 1.91 to 1.98 Å.", "At a charge of 0 a carrier has a wide orbital, which in so small a cell gains up to 0.18 eV too much by exchange with itself, so it may be bound that much less.", "Where Nb has a partly filled d or f shell, its levels are less sure, since its structures and spins come from semilocal functionals, and a hybrid too can misplace such a shell. Not every starting structure settled in the search for a distortion that traps an electron at a charge of +1, so a lower state at a charge of 0 may have been missed. At a charge of −1 the extra electrons spread widely from each of the search's usual starting structures that settled in PBEsol, whose conduction band lies too low. So four distorted starting structures were relaxed again at a k-point where that band lies 0.31 eV higher. None gave a settled structure with those electrons localised in the gap. A DX centre isn't ruled out.", "The remaining notes are on the crystal's structure and ground state.", "In our tests on compounds of Rh, Ir, Pd, Pt or Au with oxygen or a halogen, so narrow a gap in r²SCAN was typically 45 to 65% narrower than HSE06's, which may itself be too wide."]}, "run_times": {"this_property": ["Our DFT code, r²SCAN DFPT permittivity and Born charges with their ground state (12 atoms, 192 k-points, further k-points of its own for the field's response): 28 s on 16 vCPUs (Intel Xeon).", "Our DFT code, RPA@r²SCAN dielectric matrix at one q-point with its ground state (12 atoms, 4 k-points, 1,138 empty bands, 150 eV screening cutoff): 31 s on 16 vCPUs (Intel Xeon).", "Our DFT code, DD-RSH-CAM single point (12 atoms, 5×5×5 k-mesh): 35 s on 16 vCPUs (Intel Xeon).", "Our DFT code, DD-RSH-CAM's screened stand-in single point with band energies (12 atoms, 5×5×5 k-mesh, bands at 5 k-points): 69 s on 16 vCPUs (Intel Xeon).", "Our DFT code, r²SCAN single point (12 atoms, 72 k-points): 9 s on 4 vCPUs (Intel Xeon).", "Our DFT code, HSE06 single point with band energies (12 atoms, 5×5×5 k-mesh, bands at 5 k-points): 54 s on 16 vCPUs (Intel Xeon).", "Our DFT code, r²SCAN single point with band energies (12 atoms, 192 k-points, bands at 4 k-points): 11 s on 4 vCPUs (Intel Xeon).", "Our DFT code, r²SCAN DFPT Γ-point phonons, permittivity and Born charges with their ground state (12 atoms, 192 k-points, further k-points of its own for the field's response): 56 s on 16 vCPUs (Intel Xeon).", "pydefect, finite-size charge corrections, 11 runs: 2 to 3 s each on 4 vCPUs, summing to 26 s.", "Its runs, timed or not, include those on the perfect crystal, and the semilocal search for the defect's structures."]}}